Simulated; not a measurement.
{"formula": "Ge(NH2)2F2", "space_group": "C2/m", "property": "refractive index and optical absorption", "method": {"name": "r²SCAN+rVV10 by independent particles, moved to HSE06's gap, without excitons, local fields, phonons or spin–orbit coupling", "program": "dft", "known_error": "In our tests on 54 crystals with direct gaps over 1.2 eV, it missed the refractive index measured below the gap by 3% on average, while Abbe numbers were about a quarter too high, and absorption near the edge was often only half the measured."}, "notes": ["Local fields would lower the index and the absorption most for light polarised perpendicular to its chains.", "The onsets rest on HSE06's gap, which is too narrow in such halides, and leave out excitons, which lower a real edge and so take back part of that error. In our tests on five, that gap lay from 1.5 eV under the measured edge of absorption to 0.3 above it.", "The remaining notes are on the crystal's structure and ground state.", "The gap in r²SCAN+rVV10 is typically 20 to 30% too narrow, by our tests."], "structure": {"cell": {"a": 10.311, "b": 2.967, "c": 4.879, "beta": 105.76}, "sites": [["Ge", "2a", 0, 0, 0], ["N", "4i", 0.3957, 0, 0.7788], ["H", "4i", 0.2979, 0, 0.7885], ["H", "4i", 0.3963, 0, 0.5702], ["F", "4i", 0.1136, 0, 0.7675]], "relaxed_in": "r²SCAN+rVV10", "starting_structure": "a calculated one, made by putting other elements into a structure from the Materials Project or the Crystallography Open Database and relaxing it with the learned potential PET-OMat"}, "values": {"refractive_index_at_long_wavelengths": 1.63, "electronic_permittivity": 2.67, "refractive_index_at_589_nm": 1.65, "refractive_index_at_589_nm_by_polarisation": {"nearly perpendicular to the ab plane": 1.62, "at 3° from a": 1.63, "along b": 1.69}, "birefringence_at_long_wavelengths": 0.066, "birefringence_at_589_nm": 0.073, "abbe_number": 69, "onset_of_direct_absorption_at_1_per_μm_eV": 6.81, "onset_above_band_gap_eV": 1.06, "onset_of_direct_absorption_at_10_per_μm_eV": 7.7, "direct_absorption_at_589_nm_per_μm": 0, "efficiency_of_an_ideal_solar_cell_0.5_μm_thick_by_direct_absorption_percent": 0.0}, "ground_state": {"method": "r²SCAN+rVV10", "program": "dft", "energy_above_hull_meV_per_atom": 0, "magnetic_order": "none"}, "notes_on_the_results": {"notes": ["Every transition is moved up by 1.07 eV, which makes the least direct gap 5.80 eV, as in HSE06. The band gap in HSE06 is 5.75 eV, and without phonons nothing is absorbed between the two.", "The transition across r²SCAN+rVV10's least direct gap, at Γ, is forbidden or nearly so: its Kane energy 2|p|²/m is under 0.01 eV. The first transition at that point whose mean Kane energy is 1 eV or more lies 1.01 eV higher.", "Direct absorption that is under 1 per μm, but can still matter in a thick piece, begins at the least direct gap of 5.80 eV.", "Some polarisation reaches 1 per μm at 6.63 eV, and at 8.39 eV all of them do, a spread of 1.76 eV. The first polarisation lies along b and the last at 36° from c, 90° apart.", "Up to 13 eV, the mean ε₂, smoothed by 0.1 eV, has a peak of 5.1 at 12.3 eV."]}, "run_times": {"this_property": ["HSE06 single point with band energies (9 atoms, 80 k-points, bands at 2 k-points): 9 s on 16 vCPUs (Intel Xeon).", "r²SCAN+rVV10 single point with independent-particle optics (9 atoms, 225 k-points, 42 bands, k·p interpolation between the k-points): 29 s on 4 vCPUs (Intel Xeon).", "r²SCAN+rVV10 single point with independent-particle optics (9 atoms, 225 k-points, 1 k-point for the optics, 15 empty bands): 14 s on 4 vCPUs (Intel Xeon).", "Together these used 5.3 vCPU-minutes."]}}